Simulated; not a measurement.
{"formula": "Rh2Pt6Zn", "space_group": "P4_2/mnm", "property": "plasma frequency and Fermi velocity", "method": {"name": "r²SCAN", "program": "The DFT code and BoltzTraP2 26.3.1", "known_error": "In our tests on 28 metals, its plasma frequencies missed the measured ones by 13% in the median and were mostly too high, most of all in the magnets Fe and FeSn, at 1.7 and 2.6 times the measured."}, "notes": ["BoltzTraP2 interpolated the bands from 3588 irreducible k-points. The sums over the Fermi surface are at 300 K, without spin–orbit coupling. The plasma frequency is Drude's, unscreened. All electrons are taken to have one mean free path λ, which isn't calculated. Correlations that make electrons heavier are left out."], "values": {"plasma_frequency_eV": 5.07, "rms_fermi_velocity_1e5_m_per_s": 3.78, "resistivity_times_mean_free_path_1e-16_ohm_m2": 7.87, "lowest_plasma_frequency_eV": 4.98, "highest_plasma_frequency_eV": 5.12, "resistivity_times_mean_free_path_along_best_axis_1e-16_ohm_m2": 7.62, "resistivity_times_mean_free_path_along_worst_axis_1e-16_ohm_m2": 8.44}, "structure": {"cell": {"a": 8.26, "c": 3.884}, "sites": [["Rh", "4f", 0.3347, 0.3347, 0], ["Pt", "4g", 0.3385, 0.6615, 0], ["Pt", "8i", 0.0007, 0.3276, 0], ["Zn", "2a", 0, 0, 0]], "relaxed_in": "r²SCAN", "starting_structure": "a calculated one from the Alexandria database"}, "ground_state": {"method": "r²SCAN", "program": "dft", "energy_above_hull_meV_per_atom": 28, "magnetic_order": "none"}, "notes_on_the_results": {"notes": ["The plasma frequency is 5.12 eV in the ab plane and 4.98 along c, with a root mean square of 5.07. On their own k-mesh, these sums have 1.01 states per eV and atom at the Fermi level.", "The resistivity times λ is 7.62 × 10⁻¹⁶ Ω m² in the ab plane and 8.44 along c, with a harmonic mean of 7.87."]}, "run_times": {"this_property": ["r²SCAN single point with band energies, 18 runs (18 atoms, 160 k-points): from 12 s (bands at 42 k-points) to 2.0 min (bands at 598 k-points) on 16 vCPUs, summing to 19 min.", "BoltzTraP2, band interpolation and Boltzmann transport, 5 runs (18 atoms): from 5 s (18 bands, 215 irreducible k-points) to 17 s (18 bands, 1,326 irreducible k-points) on 4 vCPUs (AMD EPYC), summing to 42 s.", "BoltzTraP2, band interpolation and Boltzmann transport (18 atoms, 18 bands, 3,588 irreducible k-points): 76 s on 32 vCPUs (AMD EPYC).", "Together these used 5.7 vCPU-hours."]}}